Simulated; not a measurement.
{"formula": "ErPdBi", "space_group": "F-43m", "property": "relaxed structure and ground state", "method": {"name": "revPBE", "program": "our DFT code", "in_general": "The crystal is relaxed with density functional theory in our DFT code, a plane-wave PAW code, using revPBE, a GGA functional, with spin. DFT starts from a learned potential's guess (PET-MAD or PET-OMat) where that lies near the starting structure, and from the starting structure too where the guess goes far. A few collinear magnetic orders are tried wherever a moment survives, and the relaxation keeps the starting symmetry unless such an order lowers it. All this is at 0 K, for perfectly ordered crystals, without zero-point energy, spin–orbit coupling, a Hubbard U or long-range dispersion forces.", "caveats": ["Holding 4f in the core can leave false steps in formation energy against La and Lu, which keep it in the valence. We haven't measured them in revPBE. A frozen 4f shell overstates the lanthanides' contraction. In our r²SCAN tests against measured cells, insulators' volumes were typically 2% too large with Pr or Nd and 1 to 2% too small with Dy to Tm, against 0.5% too large with Y, La or Lu.", "Our PAW files hold the 4f electrons of Er in the core, as those of a trivalent ion, so its 4f moments and levels are left out unless a method treats that shell by name."]}, "notes": ["Er is calculated as trivalent, with its 4f electrons held in the core, so their moment and levels are left out. Its PAW file is pslibrary's, regenerated by Quantum ESPRESSO 7.5's atomic code with an added f projector that was set by agreement with VASP.", "Holding 4f in the core can leave false steps in formation energy against La and Lu, which keep it in the valence. We haven't measured them in revPBE. A frozen 4f shell overstates the lanthanides' contraction. In our r²SCAN tests against measured cells, insulators' volumes were typically 2% too large with Pr or Nd and 1 to 2% too small with Dy to Tm, against 0.5% too large with Y, La or Lu."], "values": {"volume_Å3_per_atom": 25.49, "density_g_per_cm3": 10.48, "formation_energy_eV_per_atom": -0.907, "band_gap_eV": 0.0, "magnetic_order_without_4f_moments": "none"}, "structure": {"cell": {"a": 6.738}, "sites": [["Er", "4a", 0, 0, 0], ["Pd", "4c", 0.25, 0.25, 0.25], ["Bi", "4b", 0.5, 0.5, 0.5]], "relaxed_in": "revPBE", "starting_structure": "a calculated one from the Materials Project", "before_relaxation": {"space_group": "F-43m", "cell": {"a": 6.642}, "sites": [["Er", "4a", 0, 0, 0], ["Pd", "4c", 0.25, 0.25, 0.25], ["Bi", "4b", 0.5, 0.5, 0.5]]}}, "notes_on_the_results": {"notes": ["Relaxed ErPdBi: space group F-43m, 3 atoms in the primitive cell, 25.49 Å³ per atom, 10.48 g/cm³", "Neighbours: Er has 4 Pd at 2.92 Å and 6 Bi at 3.37 Å. Pd has 4 Bi at 2.92 Å and 4 Er at 2.92 Å. Bi has 4 Pd at 2.92 Å and 6 Er at 3.37 Å.", "Formation energy: −0.907 eV per atom, from hcp Er (space group P6_3/mmc), fcc Pd (space group Fm-3m, ferromagnetic in revPBE, unlike the real metal) and rhombohedral Bi (space group R-3m).", "Magnetism: no moments. No lower state came from starting with parallel spins. Er's 4f moment is left out, since its 4f electrons are held in the core.", "Band gap (revPBE): none, or under 0.05 eV, as the valence and conduction bands touch or nearly do. The density of states at the Fermi level, averaged over about 0.1 eV, is 0.02 per eV per atom."]}, "run_times": {"this_calculation": ["The learned potential PET-OMat, first guess at the structure, which DFT may not use (3 atoms): 15 s on 4 vCPUs (AMD EPYC).", "Our DFT code, revPBE single point, 4 runs (3 atoms): from 2 s (432 k-points, light settings) to 6 s (432 k-points, spin-polarised, light settings) on 4 vCPUs (Intel Xeon), summing to 17 s.", "Our DFT code, revPBE relaxation, 2 runs (3 atoms): 11 s (8×8×8 k-mesh, 5 steps) and 31 s (14×14×14 k-mesh, 4 steps) on 4 vCPUs (Intel Xeon).", "Our DFT code, revPBE single point with band energies, 4 runs (3 atoms, 8×8×8 k-mesh): from 3 s (bands at 9 k-points) to 11 s (bands at 298 k-points) on 4 vCPUs (Intel Xeon), summing to 25 s.", "Together these used 6.6 vCPU-minutes."]}}